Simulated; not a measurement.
{"material": "amorphous SiO₂/largely crystalline HfO₂ with an oxide layer of 75% Sc and 25% Y", "family": "dipole layers between amorphous silica and largely crystalline hafnia", "design": {"dopant": "Y", "codopant": "Sc", "share": 75}, "added_cations_1e14_per_cm2": {"Sc": 5.44, "Y": 1.81}, "method": "Learned potentials made this structure. NEP89 quenched the two films, and PET-MAD relaxed them, and then, with every mass set to 25 u, melted the middle of the stack at 5000 K, held it at 3200 K for 4.5 ps, cooled it to 1400 K in 9 ps and then to 100 K, and relaxed it. r²SCAN at 500 eV (PAW, Γ point, dipole correction) then relaxed it for up to 12 steps, towards 0.12 eV/Å. Atoms tagged 0 stayed where the potentials put them, and those tagged 2 moved as one body. The undoped stacks' and crystalline oxides' values were calculated beforehand in the DFT code, with the same PAW files. A threshold shift is the vacuum step of a blank, which is the same stack with a layer of HfO₂, less this stack's.", "check_against_measurements": "This method missed its check: for six elements, differences between mean shifts were 0.32 V off, where 0.25 was allowed and predicting no change gives 0.44. That supports a large change's direction, and not its size. The other quantities are unchecked. Measured with Sc alone, in other stacks: −0.05 V for a whole film of its oxide, with fixed charge taken out (Adachi et al., ECS Transactions 11(4), 157, 2007). Measured with Y alone, in other stacks: −0.14 V for 0.1 nm of its oxide, and −0.22 V for 0.7 nm (Zheng et al., IEEE Transactions on Electron Devices, 2022).", "limits": "There is no silicon channel, gate metal or fixed charge, and the layer was put at the interface by hand. The potentials have no explicit long-range electrostatics. PET-MAD's energies favour large dipoles more than r²SCAN's do, so it probably exaggerates differences between layers. The slab's free faces can set its gap. The melt's height is fixed by an assumed volume for each oxide, which the added thickness mostly repeats.", "note": "This is one small glass. Its step scatters from glass to glass by 0.6 to 1.2 V, depending on the layer, so only the mean of many is a prediction. A state's shares are as the DFT code divides it among the atoms, and another division would give other shares.", "zero_of_the_shifts": "The blank only adds HfO₂ to HfO₂, which should shift nothing, yet its vacuum step lies 0.26 ± 0.05 V from that of the stack with no layer, for an unknown cause. So the zero of these shifts is unsure by about that much, and those from the blank were mostly more negative than the measured ones. This layer's mean shift is negative from the blank and positive from the stack with no layer, so the calculation doesn't show which way it moves a threshold.", "threshold_shift_of_all_cells_V": {"mean": -0.136, "standard_error": 0.066, "cells": 128, "mean_from_the_stack_with_no_layer": 0.129}, "r2SCAN": {"vacuum_step_hafnia_less_silica_eV": -1.171, "slab_gap_eV": 4.247, "highest_filled_state_shares": {"O": 0.95, "Si": 0.0, "Hf": 0.05, "Sc": 0.01, "Y": 0.0}, "lowest_empty_state_shares": {"O": 0.4, "Si": 0.0, "Hf": 0.54, "Sc": 0.02, "Y": 0.04}, "threshold_shift_V": -0.684, "largest_force_left_eV_per_angstrom": 0.116, "dopants": {"Sc": {"effective_coordination_number": 4.67, "oxygen_bond_angstrom": 2.037, "share_of_its_oxygens_on_Si": 0.57, "share_of_its_oxygens_on_Hf": 0.43}, "Y": {"effective_coordination_number": 5.47, "oxygen_bond_angstrom": 2.346, "share_of_its_oxygens_on_Si": 0.0, "share_of_its_oxygens_on_Hf": 0.92}}, "Si_O_Si_bridges": 42, "oxygens_on_one_Si": 12, "O_O_bonds": 0}, "structure_from_the_learned_potentials": {"cell_angstrom": [10.5, 10.5, 29.0], "elements": "O O O O O O O O O O Si O O Si O Si O Si Si Si O O Si O Si Si O O O O O O O O O Si Si Si Si O O O O Si Si Si Si O O O O O O Si O Si Si Si O Si Si O O O Si O O O O O O O Hf O O Hf O O O Hf Hf O Hf O Hf Hf Hf Hf O Hf O O Hf O O O Hf Hf Hf O O O O O O O O O O O O Hf Hf O Hf Hf O O O Hf O O Hf O O O O O Hf O O O O O O Hf O O Hf O O O O Hf Sc O O O O Sc Sc Sc O O Y O O Sc O O O O Sc Y", "tags": "00000010100110011001011100111000000101111111001101010010101110101011111111121122221111221121212211222221111222121122121111112121212212212211222211111111111111111111", "positions_angstrom": [[5.554, 1.892, 6.286], [6.562, 4.452, 5.778], [10.26, 9.547, 7.724], [0.335, 1.472, 8.842], [4.855, 10.169, 7.651], [3.696, 0.195, 5.31], [9.225, 2.412, 11.34], [0.95, 10.071, 5.397], [10.146, 10.373, 12.609], [6.982, 8.707, 7.752], [5.445, 3.518, 6.58], [8.778, 6.643, 15.32], [4.301, 1.221, 12.052], [2.313, 3.588, 6.214], [0.058, 5.784, 7.989], [3.551, 6.704, 9.336], [0.021, 0.932, 16.922], [0.138, 5.9, 6.375], [1.889, 1.726, 8.446], [0.9, 4.596, 14.246], [4.656, 7.613, 8.556], [1.996, 7.156, 9.059], [9.654, 7.65, 14.392], [8.119, 3.815, 9.509], [2.177, 0.62, 5.77], [10.296, 10.442, 9.052], [6.754, 3.368, 11.772], [1.917, 8.999, 12.553], [6.99, 1.535, 9.959], [8.821, 9.131, 5.693], [3.919, 3.954, 6.122], [5.776, 3.847, 8.17], [0.394, 7.495, 6.025], [2.238, 0.575, 7.378], [6.264, 9.827, 5.51], [1.996, 8.62, 14.159], [7.304, 8.705, 6.138], [3.081, 1.839, 11.272], [0.764, 6.098, 9.4], [9.358, 7.526, 12.807], [8.804, 10.267, 9.743], [6.23, 5.47, 10.226], [3.626, 5.098, 8.932], [2.957, 4.745, 10.412], [7.601, 5.665, 6.22], [6.919, 4.729, 8.974], [7.336, 0.019, 10.444], [3.34, 7.805, 14.514], [7.612, 5.646, 7.843], [3.47, 6.238, 10.971], [9.173, 5.46, 5.774], [8.258, 5.423, 11.827], [2.057, 3.175, 7.761], [10.387, 9.056, 6.181], [0.811, 9.8, 10.197], [5.102, 0.3, 6.166], [6.707, 5.068, 11.744], [5.566, 8.991, 8.516], [1.363, 4.741, 10.117], [0.994, 10.081, 11.785], [7.85, 2.721, 10.648], [7.103, 7.134, 5.683], [5.763, 5.693, 12.816], [1.957, 2.213, 5.348], [9.66, 6.155, 12.002], [1.336, 4.87, 5.864], [6.12, 9.52, 9.958], [0.038, 5.192, 12.968], [3.268, 3.508, 11.421], [10.241, 6.604, 10.551], [2.928, 1.619, 9.678], [7.272, 0.156, 12.077], [6.509, 2.913, 19.332], [6.598, 8.226, 18.358], [8.215, 7.427, 20.153], [1.359, 7.259, 22.158], [7.86, 10.229, 16.826], [8.085, 4.591, 19.473], [8.358, 5.893, 23.634], [10.109, 4.594, 23.262], [4.861, 2.01, 22.161], [4.861, 5.89, 23.63], [10.02, 3.676, 19.653], [9.008, 9.772, 19.395], [8.865, 0.834, 18.217], [6.301, 4.122, 16.021], [6.607, 9.842, 23.26], [6.611, 4.597, 23.261], [5.362, 3.282, 14.354], [6.705, 9.516, 19.875], [6.607, 8.37, 21.868], [8.447, 2.085, 20.002], [1.358, 2.008, 22.162], [1.567, 7.394, 19.977], [1.357, 8.699, 23.683], [8.356, 0.641, 23.637], [1.708, 10.291, 17.006], [10.211, 8.089, 19.218], [10.106, 9.844, 23.261], [3.11, 3.12, 21.876], [10.109, 3.12, 21.874], [8.356, 8.7, 23.68], [4.862, 3.45, 23.687], [0.572, 8.764, 17.59], [0.752, 7.628, 14.569], [4.842, 7.138, 20.075], [2.047, 9.976, 19.213], [4.855, 0.641, 23.632], [10.109, 8.37, 21.871], [3.108, 8.371, 21.87], [9.481, 3.01, 17.822], [8.358, 7.258, 22.155], [3.367, 8.413, 19.159], [6.016, 8.4, 15.806], [4.858, 7.258, 22.156], [3.11, 4.594, 23.263], [3.721, 9.159, 17.198], [1.359, 5.889, 23.631], [6.979, 5.766, 17.224], [6.729, 6.176, 19.278], [8.193, 3.869, 15.652], [9.171, 7.055, 17.861], [7.821, 8.152, 16.616], [3.438, 6.719, 17.898], [8.359, 3.451, 23.687], [6.761, 0.724, 18.784], [10.106, 5.841, 21.675], [4.794, 2.126, 20.072], [8.359, 2.007, 22.162], [0.94, 4.815, 19.064], [1.358, 3.448, 23.69], [3.101, 0.592, 21.676], [6.118, 2.666, 17.341], [3.109, 5.843, 21.676], [10.104, 0.592, 21.677], [3.034, 1.164, 19.535], [4.858, 8.698, 23.684], [6.606, 0.592, 21.676], [4.321, 7.416, 16.161], [4.723, 9.835, 19.738], [1.356, 0.64, 23.635], [6.61, 5.842, 21.673], [6.611, 3.121, 21.873], [3.107, 9.845, 23.261], [9.942, 2.652, 15.773], [0.227, 4.723, 15.734], [4.834, 5.535, 15.607], [3.191, 1.229, 17.559], [9.014, 1.636, 14.306], [5.844, 1.753, 13.097], [4.263, 4.912, 13.802], [10.322, 1.881, 12.8], [0.808, 2.956, 14.163], [2.381, 5.084, 14.065], [5.592, 0.249, 16.736], [1.687, 1.158, 11.88], [1.914, 9.96, 15.053], [8.115, 10.469, 13.937], [1.356, 2.217, 20.012], [6.271, 0.603, 14.642], [8.964, 8.995, 14.959], [5.361, 4.612, 19.282], [9.115, 5.285, 16.846], [3.056, 5.282, 19.483]]}, "structure_after_r2SCAN": {"cell_angstrom": [10.5, 10.5, 29.0], "elements": "O O O O O O O O O O Si O O Si O Si O Si Si Si O O Si O Si Si O O O O O O O O O Si Si Si Si O O O O Si Si Si Si O O O O O O Si O Si Si Si O Si Si O O O Si O O O O O O O Hf O O Hf O O O Hf Hf O Hf O Hf Hf Hf Hf O Hf O O Hf O O O Hf Hf Hf O O O O O O O O O O O O Hf Hf O Hf Hf O O O Hf O O Hf O O O O O Hf O O O O O O Hf O O Hf O O O O Hf Sc O O O O Sc Sc Sc O O Y O O Sc O O O O Sc Y", "tags": "00000010100110011001011100111000000101111111001101010010101110101011111111121122221111221121212211222221111222121122121111112121212212212211222211111111111111111111", "positions_angstrom": [[5.554, 1.892, 6.286], [6.562, 4.452, 5.778], [10.26, 9.547, 7.724], [0.335, 1.472, 8.842], [4.855, 10.169, 7.651], [3.696, 0.195, 5.31], [9.292, 2.421, 11.284], [0.95, 10.071, 5.397], [10.248, 10.486, 12.599], [6.982, 8.707, 7.752], [5.445, 3.518, 6.58], [8.983, 6.858, 15.248], [4.409, 1.305, 12.014], [2.313, 3.588, 6.214], [0.058, 5.784, 7.989], [3.564, 6.709, 9.321], [0.344, 1.204, 16.843], [0.138, 5.9, 6.375], [1.889, 1.726, 8.446], [1.08, 4.786, 14.122], [4.656, 7.613, 8.556], [2.03, 7.175, 8.988], [9.85, 7.846, 14.303], [8.136, 3.823, 9.476], [2.177, 0.62, 5.77], [10.296, 10.442, 9.052], [6.876, 3.473, 11.787], [2.061, 9.122, 12.48], [6.993, 1.577, 9.996], [8.821, 9.131, 5.693], [3.919, 3.954, 6.122], [5.776, 3.847, 8.17], [0.394, 7.495, 6.025], [2.238, 0.575, 7.378], [6.264, 9.827, 5.51], [2.198, 8.782, 14.084], [7.304, 8.705, 6.138], [3.174, 1.878, 11.224], [0.791, 6.151, 9.365], [9.472, 7.698, 12.739], [8.801, 10.293, 9.738], [6.277, 5.507, 10.221], [3.64, 5.105, 8.934], [2.96, 4.783, 10.413], [7.601, 5.665, 6.22], [6.919, 4.729, 8.974], [7.341, 0.051, 10.464], [3.555, 7.97, 14.42], [7.612, 5.646, 7.843], [3.482, 6.28, 10.957], [9.173, 5.46, 5.774], [8.402, 5.527, 11.742], [2.057, 3.175, 7.761], [10.387, 9.056, 6.181], [0.834, 9.824, 10.182], [5.102, 0.3, 6.166], [6.852, 5.175, 11.717], [5.566, 8.991, 8.516], [1.365, 4.803, 10.121], [1.068, 10.164, 11.749], [7.904, 2.751, 10.639], [7.103, 7.134, 5.683], [5.978, 5.895, 12.789], [1.957, 2.213, 5.348], [9.765, 6.322, 11.942], [1.336, 4.87, 5.864], [6.131, 9.547, 9.953], [0.183, 5.384, 12.884], [3.289, 3.533, 11.371], [10.318, 6.77, 10.489], [2.977, 1.617, 9.639], [7.322, 0.221, 12.095], [6.854, 3.215, 19.257], [6.924, 8.52, 18.274], [8.556, 7.723, 20.054], [1.716, 7.572, 22.055], [8.154, 10.501, 16.73], [8.424, 4.888, 19.378], [8.716, 6.206, 23.531], [10.466, 4.907, 23.16], [5.218, 2.323, 22.058], [5.218, 6.203, 23.528], [10.369, 3.96, 19.552], [9.353, 10.028, 19.274], [9.183, 1.089, 18.125], [6.536, 4.38, 15.94], [6.964, 10.155, 23.157], [6.969, 4.91, 23.158], [5.512, 3.532, 14.317], [7.021, 9.81, 19.788], [6.965, 8.683, 21.766], [8.808, 2.37, 19.902], [1.715, 2.321, 22.06], [1.918, 7.693, 19.887], [1.715, 9.012, 23.58], [8.714, 0.954, 23.535], [2.014, 10.559, 16.915], [10.528, 8.32, 19.11], [10.464, 10.157, 23.158], [3.467, 3.432, 21.774], [10.466, 3.433, 21.772], [8.713, 9.012, 23.578], [5.22, 3.763, 23.585], [0.923, 9.016, 17.516], [0.946, 7.804, 14.483], [5.202, 7.482, 19.98], [2.382, 10.292, 19.11], [5.213, 0.954, 23.53], [10.466, 8.682, 21.768], [3.466, 8.684, 21.768], [9.793, 3.316, 17.718], [8.716, 7.571, 22.053], [3.684, 8.707, 19.074], [6.302, 8.628, 15.697], [5.215, 7.571, 22.054], [3.467, 4.907, 23.16], [4.018, 9.442, 17.097], [1.717, 6.202, 23.529], [7.259, 6.02, 17.146], [7.057, 6.466, 19.19], [8.417, 4.1, 15.575], [9.475, 7.311, 17.753], [8.088, 8.405, 16.53], [3.772, 7.016, 17.837], [8.717, 3.764, 23.585], [7.114, 1.025, 18.715], [10.463, 6.154, 21.573], [5.139, 2.428, 19.975], [8.716, 2.32, 22.06], [1.237, 5.15, 18.954], [1.716, 3.761, 23.588], [3.459, 0.905, 21.574], [6.37, 2.965, 17.29], [3.466, 6.156, 21.574], [10.462, 0.905, 21.575], [3.39, 1.462, 19.426], [5.216, 9.011, 23.581], [6.963, 0.905, 21.574], [4.585, 7.708, 16.068], [5.05, 10.169, 19.585], [1.713, 0.952, 23.532], [6.968, 6.155, 21.57], [6.969, 3.434, 21.771], [3.465, 10.158, 23.158], [10.164, 2.884, 15.675], [0.449, 4.93, 15.62], [5.064, 5.802, 15.585], [3.546, 1.501, 17.446], [9.192, 1.817, 14.261], [5.909, 1.929, 13.104], [4.456, 5.206, 13.803], [10.454, 2.011, 12.737], [0.977, 3.148, 14.03], [2.555, 5.273, 13.922], [5.835, 0.556, 16.747], [1.774, 1.223, 11.832], [2.154, 10.131, 14.97], [8.251, 10.654, 13.925], [1.726, 2.558, 19.902], [6.428, 0.86, 14.656], [9.214, 9.21, 14.887], [5.695, 4.915, 19.231], [9.368, 5.508, 16.78], [3.369, 5.565, 19.389]]}, "run_times": ["melt and quench of 2 cells with the learned potential PET-MAD, 64 runs (164 atoms): 3,015 to 5,520 s each on 4 vCPUs (AMD EPYC, Intel Xeon).", "r²SCAN relaxation, 128 runs (164 atoms): 101 to 997 s each on 16 vCPUs (AMD EPYC, Intel Xeon).", "HSE06 single point, 4 runs (164 atoms): 421 to 898 s each on 16 vCPUs (AMD EPYC, Intel Xeon)."]}